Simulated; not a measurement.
{"film": "amorphous In–Ga–Zn oxide (In:Ga:Zn = 4:1:1)", "defect": "two H in an oxygen vacancy", "method": "Plane-wave PAW DFT in VASP 6.6.1, with the potentials In_d, Ga_d_GW, Zn, O and H, at 450 eV, in a periodic amorphous cell of about 72 metal atoms, made self-consistent at the one k-point (¼, ¼, ¼). Each run begins with a rough one in PBEsol, which in a charged cell gives a BRMIX warning, as it starts from neutral atoms. Every run is a single point at a structure that r²SCAN relaxed in our DFT code, in a cell that a learned potential had quenched. A defect's structure is a minimum from a search about one site. It needn't be the lowest there, nor its charge the stable one. The cell has one defect for about 100 O, and a uniform background cancels any charge. Its O are matched to the perfect film's by the least movement, which also names any vacant site, and a distance from the defect is from the nearest of that site and its H. r²SCAN and LAK are meta-GGAs, and HSE06 is a screened hybrid. A quadrupole coupling, as NMR sees it, is C_Q = eQV_zz/h, where V_zz is the largest principal value in size of the electric field gradient at the nucleus, with the atoms at rest and no spin. η is that tensor's asymmetry, from 0 to 1, and near 1 the sign of C_Q means little. Q is 2.85783 for ²H, −25.58 for ¹⁷O, 772 for ¹¹⁵In, 107 for ⁷¹Ga and 122 for ⁶⁷Zn, in mb (Pyykkö, Mol. Phys. 116, 1328, 2018), the last good to 8%. The cores are frozen, so their polarisation is left out. The atoms described are any H, any hydroxyl's O, the nearest metal to any H on metal and, where electrons are trapped, the nearby metal or pair of metals whose spheres gain most s electrons in r²SCAN. Beside an H, those must also match the metals that hold the electrons in our DFT code. If that leaves no O or no metal, the most changed one is added, which is that within 4 Å whose 1s level the defect moves most, up or down. In, Ga and Zn count as bonded to O within 2.65, 2.35 and 2.5 Å, and to H within 2.45, 2.2 and 2.25, and H to O within 1.3.", "film's_making": "The film is modelled by 7 cubic, periodic and stoichiometric cells of 174 atoms, with no surface and no hydrogen of their own. A learned potential cooled each from a melt, at 10 K/ps from 1,900 to 700 K, at no pressure. 1 more of this film's cells was dropped for beginning to crystallise. r²SCAN relaxed the cells to zero pressure, though a cube keeps a shear stress of about 1 GPa, and aged them: it put a vacancy (neutral, and +2) or a proton at each O, or a hydride beside each metal atom, relaxed, undid that and relaxed again, and kept any form that was over 0.04 eV lower with no O–O or metal–metal bond. A wider search can still find lower ones. A sputtered or ALD film isn't made so, and its structure may differ.", "known_errors": "Against PySCF's r²SCAN with all electrons in 11 small molecules, the gradients at In, Ga and Zn were on average 10 to 12% too small with the usual potentials, and 2 to 4% with semicore ones, which free the next s and p shells. With either they were about 4% too small at O, and 3% too large at H. In four cells of amorphous InGaZnO₄, semicore potentials raised In's by 10%, Ga's by 9% and Zn's by 4%. No value here is corrected for that. In five defects' cells with the usual potentials, a cutoff of 600 eV or four k-points moved an element's in r²SCAN by under 1% on average. No larger cell was tried, and no second code has repeated a film.", "lab_check": "Against seven measured couplings of Zn, Ga and O in crystalline oxides and hydroxides, r²SCAN's median miss was 20%, which misses our bar of 15%, LAK's 20% and HSE06's 18%. r²SCAN's were 20 to 26% too small at three Ga, 43% at the one Zn, and up to 17% too large at three O. With semicore potentials, which we tried afterwards, its median miss was 18%. We found none at In or H, or in a film.", "series": "Quadrupole couplings: pairs of H in oxygen vacancies in amorphous In–Ga–Zn oxide (In:Ga:Zn = 4:1:1)", "cell": {"name": "cell 7, site 169", "atoms_with_no_defect": "In48 Ga12 Zn12 O102", "side_Å": 13.24, "film's_density_g/cm³": 6.37}, "charge": "+2", "hydrogen_is": "one H on metal and a hydroxyl", "metals_about_the_vacant_site_in_the_perfect_film": "In4", "atoms_within_4_Å_of_the_defect_or_described_below,_by_their_numbers_in_this_cell,_xyz_in_Å": "the vacant site: 0.19 -0.21 -0.28; H 173: 0.00 0.00 0.00; H 174: 3.04 -1.85 -1.18; O 131: 3.59 -2.25 -0.46; O 151: 1.94 -0.88 -2.32; In 1: -1.54 0.87 -0.82; In 45: -0.84 -0.69 1.71; In 8: 2.77 -4.23 -0.57; In 33: 0.16 -1.88 -2.12; In 20: 2.54 0.66 -0.97; O 167: -1.75 -1.04 -1.80; In 35: 5.63 -1.23 -0.74; O 92: 0.80 -3.28 -0.65; O 154: -0.41 1.31 2.39; O 132: -2.69 -0.06 0.69; O 73: 4.60 0.44 -1.39; O 95: 2.66 0.06 0.99; O 144: 2.96 -4.22 -2.68; In 34: 2.71 -1.87 1.67; Ga 52: -0.05 2.72 1.23; O 94: 1.62 2.51 0.49; Zn 70: 2.96 -0.87 -4.15; O 122: 0.76 -1.71 2.52; O 82: -1.58 2.79 0.14; O 149: -0.92 1.85 -2.60; O 76: 6.09 -2.36 -2.40; Zn 71: 4.81 -3.73 -3.34; O 120: -1.77 -2.75 0.82; O 160: 2.77 -4.02 1.68; O 86: 5.70 -1.12 1.32; O 74: 4.11 -2.42 -4.70; O 87: 2.31 2.30 -2.18; In 10: -3.47 -1.74 -0.41; Ga 50: -0.69 -4.08 0.12", "nuclei": [{"nucleus": "²H of atom 173", "is": "an H on metal", "neighbours_(and_how_many_O_each_metal_has)": "In at 1.95 Å (5 O), In at 2.03 Å (5 O); nearest O at 2.72 and 2.76 Å", "C_Q_MHz": {"r²SCAN": -0.025, "LAK": -0.027, "HSE06": -0.027}, "η": {"r²SCAN": 0.64, "LAK": 0.62, "HSE06": 0.65}}, {"nucleus": "²H of atom 174", "is": "a hydroxyl's H", "neighbours_(and_how_many_O_each_metal_has)": "nearest O at 0.991 and 1.85 Å; its O has In at 2.14 Å (5 O), In at 2.30 Å (5 O), In at 2.34 Å (5 O)", "C_Q_MHz": {"r²SCAN": 0.218, "LAK": 0.217, "HSE06": 0.219}, "η": {"r²SCAN": 0.06, "LAK": 0.07, "HSE06": 0.06}}, {"nucleus": "¹⁷O of atom 131", "is": "a hydroxyl's O", "neighbours_(and_how_many_O_each_metal_has)": "In at 2.14 Å (5 O), In at 2.30 Å (5 O), In at 2.34 Å (5 O); H at 0.991 Å", "from_the_defect_Å": 0.99, "in_the_perfect_film": "In at 2.03 Å (4 O), In at 2.09 Å (4 O), In at 2.11 Å (5 O)", "moved_from_there_Å": 0.27, "in_the_perfect_film_in_r²SCAN": {"C_Q_MHz": 4.69, "η": 0.31}, "C_Q_MHz": {"r²SCAN": -5.01, "LAK": -5.36, "HSE06": -4.97}, "η": {"r²SCAN": 0.46, "LAK": 0.38, "HSE06": 0.5}}, {"nucleus": "¹¹⁵In of atom 1", "is": "the nearest metal to an H on metal", "neighbours": "O at 2.11, 2.13, 2.15, 2.15 and 2.19 Å; H at 1.95 Å; nearest metal In at 2.98 Å", "from_the_defect_Å": 1.95, "in_the_perfect_film": "O at 2.10, 2.13, 2.14, 2.16, 2.19 and 2.21 Å; nearest metal In at 2.97 Å", "moved_from_there_Å": 0.06, "in_the_perfect_film_in_r²SCAN": {"C_Q_MHz": -102, "η": 0.57}, "C_Q_MHz": {"r²SCAN": 102, "LAK": -102, "HSE06": 110}, "η": {"r²SCAN": 0.99, "LAK": 0.99, "HSE06": 0.97}}], "other_atoms_within_4_Å": {"columns": "the atom (and its neighbours), its distance from the defect in Å, C_Q in MHz in the perfect film in r²SCAN, the same here in r²SCAN, LAK and HSE06, and η here in r²SCAN", "rows": ["O 151 (In2Zn) 1.85 5.35 5.06 4.78 5.31 0.53", "In 45 (5 O and 1 H, was 6 O) 2.03 170 -180 -179 -192 0.88", "In 8 (5 O, was 4 O) 2.48 -242 295 291 314 0.50", "In 33 (4 O, was 5 O) 2.48 -184 -274 -271 -291 0.68", "In 20 (5 O, was 6 O) 2.57 -253 -286 -285 -304 0.26", "O 167 (In4) 2.60 2.65 -2.94 -2.85 -3.05 0.88", "In 35 (5 O, was 4 O) 2.70 -164 276 275 292 0.98", "O 92 (In2Ga) 2.71 5.30 4.85 4.47 5.14 0.37", "O 154 (In2Ga) 2.76 5.73 5.64 5.14 5.96 0.20", "O 132 (In4) 2.78 -2.11 2.02 1.89 2.15 0.47", "O 73 (In3) 2.78 5.07 5.41 4.96 5.76 0.25", "O 95 (In3) 2.79 5.64 6.05 5.64 6.32 0.37", "O 144 (InGaZn) 2.80 4.62 4.59 4.30 4.78 0.65", "In 34 (5 O) 2.87 188 -255 -254 -271 0.23", "Ga 52 (4 O) 2.99 13.2 11.9 11.9 12.2 0.34", "O 94 (In2GaZn) 3.03 -3.89 -3.46 -3.35 -3.57 0.94", "Zn 70 (5 O) 3.13 -16.3 -17.5 -18.0 -17.9 0.31", "O 122 (In3) 3.14 5.85 6.07 5.54 6.40 0.25", "O 82 (In2Ga2) 3.20 4.58 4.64 4.28 4.86 0.56", "O 149 (In4) 3.30 2.65 3.00 2.76 3.22 0.58", "O 76 (In2Zn2) 3.33 -1.98 -1.70 -1.53 -1.81 0.42", "Zn 71 (5 O) 3.37 -11.0 -13.7 -14.1 -13.9 0.83", "O 120 (In3Ga) 3.37 -2.59 -2.54 -2.35 -2.68 0.71", "O 160 (In3Zn, was In2Zn) 3.60 4.12 3.60 3.30 3.80 0.89", "O 86 (In2Zn) 3.73 5.40 4.97 4.68 5.19 0.05", "O 74 (In2Zn2) 3.73 3.07 2.91 2.77 3.03 0.37", "O 87 (In2Zn) 3.80 3.69 3.90 3.62 4.10 0.39", "In 10 (6 O) 3.91 -123 -214 -212 -224 0.49", "Ga 50 (4 O) 3.99 6.8 -7.0 -6.9 -7.2 0.86"]}, "run_times": ["r²SCAN ground state, with core levels and field gradients, in VASP, 2 runs (174 to 175 atoms): 529 to 605 s each on 16 vCPUs (Intel Xeon).", "LAK ground state, with core levels and field gradients, in VASP (175 atoms): 846 s on 16 vCPUs (AMD EPYC).", "HSE06 ground state, with core levels and field gradients, in VASP (175 atoms): 2,481 s on 16 vCPUs (Intel Xeon)."]}